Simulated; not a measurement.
{"step": "SiClCH3* → CH3* + SiCl*", "face": "C54-TiSi₂(131)", "about": "Part of a network of reactions for the thermal atomic layer deposition of TiSi2 on itself. The slab was cut from the crystal at rev-vdW-DF2's lattice (a = 4.805, b = 8.267, c = 8.541 Å), and is 7.5 Å thick, with its lowest 50% of atoms held and Si and Ti outermost. In rev-vdW-DF2 its surface energy is 10% above that of the lowest face that was tried, (111), at chemical potentials midway between those of the film's equilibria with its two neighbouring solids. In rev-vdW-DF2's tests of this slab with Cl, CO and an adatom, a finer k-mesh than the energies' moved an energy of adsorption by up to 0.01 eV (0.8%), a wider cell (where the site was the same) by 0.008 eV (0.5%), and more held layers by 0.01 eV (0.7%), where the percentages are of those energies' mean size. By rev-vdW-DF2's static energies this ending would take up more Si even at the film's Si-poor limit, so a lone fragment here binds to a face that would probably be partly covered. The film is taken to be this form of the crystal, though it may grow in another, or be amorphous.", "method": "Plane-wave PAW DFT in our DFT code. rev-vdW-DF2 made the structures and vibrations, from starts that learned potentials proposed, and r²SCAN+rVV10, optB88-vdW and RPBE are single points on those structures. optB88-vdW is close kin to rev-vdW-DF2, so their agreement shows little, and RPBE has no dispersion, so it binds large fragments too weakly. A star marks what is adsorbed. Each fragment is alone in its cell on a clean face, where a film that grows is crowded and rough. Energies are electronic, with no zero-point energy unless they say so. The slab is Ti24Si48, with its lowest 36 atoms held, in a cell of 1.11 nm² by 25 Å, with a dipole correction. Its k-mesh is 2×2 shifted for structures and 3×3 shifted for energies, which are extrapolated from a Gaussian smearing of 0.2 eV. Each energy had a search for lower electronic states. rev-vdW-DF2's also tested for a magnet, and the other methods have spin only where it found one. Wavenumbers are with the slab held still, so by the reduced mass the stretch of a bond to one of its atoms is too low, by up to about half where that atom is much the lighter. Reactants and products are each at their lowest found, and apart, from runs that aren't among those timed here. Atoms count as bonded within 1.22 times the sum of their covalent radii plus 0.1 Å, and hollows of different stacking aren't told apart.", "search": "The learned potential PET-MAD began 18 scans and 40 guesses with the bonds half made, and refined the lowest, which it also tried at 24 other places. Another learned potential climbed from 32 copies of the lowest tops. DFT tried 3 of the lowest paths, and a lower one may exist. Moves between sites and conformers are taken to be faster than the step. One calculator jumped between all these structures, which is the likely cause of any warning on its trajectory's energy.", "known_errors": ["Against 15 barriers of small molecules on Ru, Rh, Ir and NiAl, derived from measurements (three are those of functionals that match molecular beams, one of them RPBE), the mean absolute error was 0.41 eV (46% of the mean size) in rev-vdW-DF2, 0.50 (55%) in r²SCAN+rVV10, 0.35 (39%) in optB88-vdW and 0.16 (18%) in RPBE. On average rev-vdW-DF2 put the 7 from the gas 0.56 eV (77%) too low, the 5 splittings on the surface 0.29 eV (31%) too low and the 3 recombinations 0.28 eV (22%) too high. In rev-vdW-DF2, 29 differences between them of over 0.2 eV (0.87 on average) were 58% off, and 86% had the right sign. So rev-vdW-DF2 missed our pass mark (0.2 eV and 25%, with differences under 50% off and 85% right in sign). RPBE met it. Trends between faces are barely tested. No measured case had a halogen, a precursor or a large ligand, or was on Mo or a silicide.", "A random 162 steps were searched again on PET-MAD alone, about three times as hard and from another seed. In rev-vdW-DF2 its top was over 0.1 eV lower (about 14% of a typical barrier) in 24, and that much higher in 11. Only 10 of the lower ones were converged saddles that lead to the products, and those were at most 0.5 eV lower.", "As a test of the program alone, VASP made r²SCAN+rVV10 single points on the same structures for 1099 steps of smaller fragments without spin. Its barriers differed from our DFT code's by a mean 0.004 eV (0.6% of their mean size), and by at most 0.03."], "outcome": "The top is a saddle that was converged on DFT's forces, with a negative curvature along its mode. DFT relaxations from its two sides gave the structures before and after it. Those could stop at 0.05 eV/Å, so either may be a shelf and no true minimum.", "top_above_the_reactants_eV": {"rev-vdW-DF2": 1.33, "r²SCAN+rVV10": 1.48, "optB88-vdW": 1.36, "RPBE": 1.56, "range": "0.23 eV, 16% of their mean size (0.15 eV without RPBE)"}, "reaction_energy_eV": {"rev-vdW-DF2": 0.14, "r²SCAN+rVV10": -0.02, "optB88-vdW": 0.17, "RPBE": 0.1, "range": "0.19 eV, 177% of their mean size (0.19 eV without RPBE)", "signs": "too near zero to tell"}, "rates": {"about": "By transition-state theory, at kT/h over the highest in free energy of the top and the two sides, with no tunnelling, diffusion or count of equivalent paths. Where two fragments meet, a constant is per site, and is to be multiplied by both coverages. The adsorbate's atoms vibrate harmonically on a rigid slab, with imaginary modes and those under 50 cm⁻¹ raised to that, which understates the entropy of what is loosely bound.", "°C": [200, 300, 400], "forward": {"rev-vdW-DF2_zero_point_change_to_the_top_eV": -0.06, "rev-vdW-DF2_prefactor_over_the_top_at_300_°C_per_s": "1.1e+12", "log10_rate_constant_per_s": {"rev-vdW-DF2": [-1.5, 0.9, 2.6], "r²SCAN+rVV10": [-3.1, -0.5, 1.4], "optB88-vdW": [-1.8, 0.7, 2.4], "RPBE": [-3.9, -1.1, 0.9], "range": [2.4, 2.0, 1.7], "range_without_RPBE": [1.6, 1.4, 1.2]}}, "backward": {"rev-vdW-DF2_zero_point_change_to_the_top_eV": -0.06, "rev-vdW-DF2_prefactor_over_the_top_at_300_°C_per_s": "4.5e+12", "log10_rate_constant_per_s": {"rev-vdW-DF2": [0.5, 2.6, 4.2], "r²SCAN+rVV10": [-2.8, -0.1, 1.9], "optB88-vdW": [0.6, 2.7, 4.2], "RPBE": [-2.3, 0.3, 2.2], "range": [3.4, 2.8, 2.3], "range_without_RPBE": [3.4, 2.8, 2.3]}}}, "in_rev-vdW-DF2": {"apart": {"SiClCH3*": "Si to 1 Si and 2 Ti; Cl to 1 Ti", "CH3*": "C to 1 Si", "SiCl*": "Si to 3 Si and 2 Ti"}, "along_the_path": {"before": {"eV_against_the_top_on_the_structures_mesh": -1.34, "parting_C1–Si5_Å": 1.88, "bonded": "Si to 1 Si and 2 Ti; Cl to 1 Ti"}, "top": {"eV_against_the_top_on_the_structures_mesh": 0.0, "parting_C1–Si5_Å": 2.27, "bonded": "C to 1 Si; Si to 1 Si and 2 Ti; Cl to 1 Ti"}, "after": {"eV_against_the_top_on_the_structures_mesh": -0.51, "parting_C1–Si5_Å": 3.26, "bonded": "C to 1 Si and 1 Ti; H to 1 Ti; Si to 1 Si and 2 Ti; Cl to 1 Ti"}}, "at_the_top": {"bonds_to_the_slab_Å": {"C1–Si(s)": [2.19], "Si5–Si(s)": [2.4], "Si5–Ti(s)": [2.62, 3.09], "Cl6–Ti(s)": [2.36]}, "own_bonds_Å": {"C1–H2": 1.13, "C1–H3": 1.1, "C1–H4": 1.1, "C1–Si5": 2.27, "Si5–Cl6": 2.43}, "bader_charge_e": -0.75, "bader_charges_e": {"C1": -0.61, "H2": -0.02, "H3": 0.04, "H4": 0.06, "Si5": 0.43, "Cl6": -0.64}, "work_function_eV": {"clean": 4.38, "with_it": 4.28}, "d_band_centre_of_the_bonded_atoms_when_clean_eV": 1.09, "largest_move_of_a_slab_atom_Å": 0.25, "wavenumbers_cm-1": "252i 76 99 132 163 200 240 256 274 355 628 679 1195 1318 1375 2596 2941 3022", "structure_Å": "C1 0.00 0.00 1.96; H2 0.64 0.85 1.58; H3 0.69 -0.77 2.32; H4 -0.50 0.49 2.81; Si5 -1.88 -1.27 1.79; Cl6 -3.25 0.65 2.37; Si(s) -0.80 -0.20 -0.07; Ti(s) -2.29 -2.16 -0.64; Ti(s) -3.27 0.84 0.01"}}, "run_times": ["a search for a fragment's poses with the learned potential PET-MAD (78 atoms): 627 s on 16 vCPUs (Intel Xeon).", "a search for a step's saddles with the learned potential PET-MAD (78 atoms): 1,521 s on 16 vCPUs (AMD EPYC).", "rev-vdW-DF2 search for a saddle and its ends in our DFT code, with the learned potential PET-MAD choosing the steps (78 atoms): 795 s on 16 vCPUs (Intel Xeon).", "rev-vdW-DF2 relaxation of a slab in our DFT code (72 atoms): 31 s on 16 vCPUs (AMD EPYC).", "rev-vdW-DF2 single point on a slab in our DFT code, with a search for lower electronic states, 3 runs (72 to 78 atoms): 14 to 344 s each on 16 vCPUs (AMD EPYC).", "r²SCAN+rVV10 single point on a slab in our DFT code, with a search for lower electronic states, 2 runs (72 to 78 atoms): 104 to 126 s each on 16 vCPUs (AMD EPYC).", "optB88-vdW single point on a slab in our DFT code, with a search for lower electronic states, 2 runs (72 to 78 atoms): 27 to 31 s each on 16 vCPUs (AMD EPYC).", "RPBE single point on a slab in our DFT code, with a search for lower electronic states, 2 runs (72 to 78 atoms): 40 to 109 s each on 16 vCPUs (Intel Xeon).", "searches for saddles and their ends with a learned potential, and not DFT (78 atoms): 35 s on one shared H100.", "rev-vdW-DF2 force constants of an adsorbate by finite differences in our DFT code (78 atoms): 1,419 s on 16 vCPUs (Intel Xeon)."]}